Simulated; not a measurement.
{"formula": "C17H13F4NOS", "space_group": "P-1", "property": "relaxed structure and formation energy", "method": {"name": "r²SCAN+rVV10", "program": "dft", "known_error": "On molecular and organic crystals with hydrogen in our tests, none with a Hubbard U, it put 14 formation energies 0.1 eV per atom below their measured enthalpies, and made volumes 5% too small, on average. Its competing phases and elements may have used any of our builds. Put on one zero, their energies agreed within 0.13 meV per atom in nine of ten, but about one magnetic run in fifty ended in another state."}, "notes": ["The hull is built from a list of measured and predicted phases of these elements, in the same method. Most of those were relaxed by a learned potential and then loosely by DFT, which in a few left the potential's cell as it was.", "The formation energy leaves out zero-point energy, which matters with so much hydrogen.", "The cohesive energy is relative to free atoms, and not to free molecules.", "An organic compound can lie far above the hull and still keep, since its bonds change only over high barriers.", "The groups are judged by their atoms' distances, and leave out bonds to metals.", "A label such as C1 counts that element's sites, in the structure's order.", "The formation energy is relative to graphite, H₂ molecules, O₂ molecules, N₂ molecules, orthorhombic S₈ and F₂ molecules.", "Our list of phases has no other structure of this formula, so none was compared.", "In a crystal of molecules, the gap in r²SCAN+rVV10 was typically 35 to 45% narrower than by G₀W₀ in our tests."], "structure": {"cell": {"a": 6.134, "b": 9.685, "c": 12.724, "alpha": 82.56, "beta": 80.97, "gamma": 72.19}, "sites": [["C", "2i", 0.0278, 0.0827, 0.313], ["C", "2i", 0.0354, 0.8777, 0.2186], ["C", "2i", 0.0663, 0.0283, 0.7017], ["C", "2i", 0.0824, 0.8125, 0.6039], ["C", "2i", 0.2067, 0.7809, 0.9893], ["C", "2i", 0.196, 0.4271, 0.1003], ["C", "2i", 0.2102, 0.4804, 0.1943], ["C", "2i", 0.2267, 0.0937, 0.2473], ["C", "2i", 0.236, 0.889, 0.1537], ["C", "2i", 0.2504, 0.3295, 0.5707], ["C", "2i", 0.3287, 0.9978, 0.1701], ["C", "2i", 0.3747, 0.6311, 0.823], ["C", "2i", 0.3771, 0.1964, 0.6365], ["C", "2i", 0.3898, 0.6858, 0.9161], ["C", "2i", 0.3984, 0.3451, 0.0457], ["C", "2i", 0.4229, 0.4529, 0.2317], ["C", "2i", 0.432, 0.278, 0.9448], ["H", "2i", -0.0001, 0.2739, 0.3879], ["H", "2i", 0.0382, 0.2052, 0.796], ["H", "2i", 0.0669, 0.8671, 0.5232], ["H", "2i", 0.0308, 0.4488, 0.0716], ["H", "2i", 0.0681, 0.7331, 0.024], ["H", "2i", 0.0543, 0.5438, 0.2386], ["H", "2i", 0.1287, 0.8876, 0.9486], ["H", "2i", 0.2105, 0.6524, 0.7931], ["H", "2i", 0.2664, 0.7628, 0.6098], ["H", "2i", 0.3046, 0.1771, 0.2564], ["H", "2i", 0.3447, 0.2172, 0.7208], ["H", "2i", 0.4305, 0.4972, 0.3045], ["H", "2i", 0.4382, 0.8219, 0.3886], ["O", "2i", 0.2883, 0.2872, 0.8849], ["N", "2i", 0.3371, 0.7964, 0.0719], ["S", "2i", 0.3178, 0.0326, 0.6139], ["F", "2i", 0.0195, 0.3557, 0.5875], ["F", "2i", 0.2952, 0.4494, 0.5946], ["F", "2i", 0.3139, 0.3199, 0.4652], ["F", "2i", 0.478, 0.9887, 0.8909]], "relaxed_in": "r²SCAN+rVV10", "before_relaxation": {"source": "a measured one from the Crystallography Open Database", "space_group": "P-1", "cell": {"a": 6.125, "b": 9.931, "c": 13.175, "alpha": 83.12, "beta": 80.31, "gamma": 73.2}, "sites": [["C", "2i", 0.0317, 0.075, 0.3103], ["C", "2i", 0.0348, 0.875, 0.2195], ["C", "2i", 0.0634, 0.0339, 0.7027], ["C", "2i", 0.0752, 0.8229, 0.6069], ["C", "2i", 0.2021, 0.7852, 0.9928], ["C", "2i", 0.2075, 0.4243, 0.0959], ["C", "2i", 0.2235, 0.472, 0.1878], ["C", "2i", 0.2278, 0.0868, 0.2444], ["C", "2i", 0.2342, 0.8878, 0.1546], ["C", "2i", 0.2583, 0.3279, 0.5771], ["C", "2i", 0.3259, 0.9944, 0.1691], ["C", "2i", 0.368, 0.643, 0.8288], ["C", "2i", 0.3796, 0.1999, 0.6379], ["C", "2i", 0.3841, 0.6918, 0.9207], ["C", "2i", 0.4069, 0.3421, 0.0422], ["C", "2i", 0.4328, 0.4405, 0.2244], ["C", "2i", 0.4392, 0.2776, 0.9429], ["H", "2i", 0.0041, 0.249, 0.3855], ["H", "2i", 0.0326, 0.1947, 0.7894], ["H", "2i", 0.0629, 0.8727, 0.5401], ["H", "2i", 0.0674, 0.4466, 0.0706], ["H", "2i", 0.0791, 0.7421, 0.0208], ["H", "2i", 0.0918, 0.5261, 0.2256], ["H", "2i", 0.1373, 0.8767, 0.9585], ["H", "2i", 0.228, 0.6654, 0.8035], ["H", "2i", 0.2346, 0.7801, 0.6135], ["H", "2i", 0.2939, 0.1581, 0.2512], ["H", "2i", 0.3374, 0.2152, 0.7108], ["H", "2i", 0.4404, 0.4756, 0.2857], ["H", "2i", 0.4557, 0.8129, 0.3789], ["O", "2i", 0.2962, 0.2878, 0.8852], ["N", "2i", 0.3326, 0.7969, 0.0736], ["S", "2i", 0.3158, 0.0406, 0.6152], ["F", "2i", 0.0281, 0.3546, 0.5944], ["F", "2i", 0.3069, 0.4437, 0.5998], ["F", "2i", 0.3185, 0.3197, 0.4746], ["F", "2i", 0.4804, 0.9908, 0.8933]]}}, "values": {"formation_energy_eV_per_atom": -0.33, "energy_above_hull_meV_per_atom": 238, "cohesive_energy_eV_per_atom": 5.08, "band_gap_eV": 3.04, "gap_is_direct": false, "least_direct_gap_eV": 3.1, "density_g_per_cm3": 1.67, "volume_Å3_per_atom": 9.57, "magnetic_order": "none", "covalent_groups_of_non_metals_per_formula_unit": {"C17H13F4NOS": 1}, "dimensions_of_bonding": 0, "is_polar": false, "nearest_neighbours_Å": {"C–H": 1.08, "C–O": 1.23, "C–F": 1.34, "C–N": 1.37, "C–C": 1.38, "C–S": 1.77}, "neighbours": {"C1, C14 and C15": "3 C at 1.39 to 1.50 Å", "C2, C6, C7, C8, C12 and C16": "1 H at 1.08 Å and 2 C at 1.38 to 1.40 Å (C–C–C 118 to 121°)", "C3": "2 C at 1.39 and 1.41 Å (121° apart) and 1 S at 1.77 Å", "C4": "3 H (2 at 1.09 and 1 at 1.10 Å) and 1 C at 1.50 Å", "C5": "2 H at 1.10 Å (108° apart), 1 N at 1.47 Å and 1 C at 1.50 Å (N–C–C 102°)", "C9": "2 C at 1.39 and 1.40 Å and 1 N at 1.40 Å", "C10": "3 F at 1.35 Å and 1 C at 1.51 Å", "C11": "1 F at 1.34 Å and 2 C at 1.38 and 1.39 Å", "C13": "2 H at 1.09 Å (107° apart), 1 C at 1.51 Å and 1 S at 1.80 Å (C–C–S 113°)", "C17": "1 O at 1.23 Å, 1 N at 1.37 Å and 1 C at 1.47 Å", "H1, H2, H3, H4, H5, H6, H7, H8, H9, H10, H11, H12 and H13": "1 C at 1.08 to 1.10 Å", "O": "1 C at 1.23 Å", "N": "3 C (1 at 1.37, 1 at 1.40 and 1 at 1.47 Å)", "S": "2 C at 1.77 and 1.80 Å (105° apart)", "F1, F2, F3 and F4": "1 C at 1.34 to 1.35 Å"}, "lowest_mixture_of_other_formulas": [{"formula": "C", "share_of_atoms": 0.432}, {"formula": "NH4(HF)3F", "space_group": "R3c", "share_of_atoms": 0.162, "formation_energy_eV_per_atom": -1.365, "structure_is_from": "the Materials Project"}, {"formula": "CH4", "space_group": "I-43m", "share_of_atoms": 0.135, "formation_energy_eV_per_atom": -0.258, "structure_is_from": "the Materials Project"}, {"formula": "(H3O)F", "space_group": "Pnma", "share_of_atoms": 0.135, "formation_energy_eV_per_atom": -1.363, "structure_is_from": "the Materials Project"}, {"formula": "NH4HF2", "space_group": "Pmna", "share_of_atoms": 0.108, "formation_energy_eV_per_atom": -1.183, "structure_is_from": "the Materials Project"}, {"formula": "S", "share_of_atoms": 0.027}], "energy_above_that_mixture_meV_per_atom": 238}, "measured": ["Measured at 150 K: a = 6.125 Å, b = 9.931 Å, c = 13.175 Å, α = 83.12°, β = 80.31° and γ = 73.20° (Zhang and Zhang, Zeitschrift für Kristallographie - New Crystal Structures, 2023; COD 8107473). The relaxed volume is 6.1% smaller. In the measured cell, the relaxed fractional coordinates put every atom but H within 0.16 Å of its measured place, and every H within 0.34 Å. A measured place of H is often rough, above all where it was found with X-rays, which hardly see H and put it too near the atom that it is bonded to."], "notes_on_the_results": {"notes": ["DFT reaches this structure both by itself and after a learned potential has taken the relaxation's first steps. No distortion of lower symmetry was looked for, except any that an order of spins or orbitals brings, so the crystal may be unstable against one.", "Its volume ends 6% smaller than in the measured structure from which it began. The calculation leaves out thermal and zero-point expansion.", "The strongest bonds, judged by their lengths, form separate C₁₇H₁₃ONSF₄ groups, and the shortest contact between those is H–H at 1.99 Å. Between atoms other than H it is F–F at 2.87 Å.", "No moments survive from a start with parallel spins.", "The band gap is indirect, from the zone-boundary point k = (0, 0.5, 0.5) to the zone-boundary point k = (0.5, 0, 0.5). The least direct gap lies at the zone-boundary point k = (0, 0.5, 0.5). Here k is in the reciprocal axes of the conventional cell."]}, "run_times": {"relaxation_and_ground_state": ["The learned potential PET-MAD, first guess at the structure, which DFT may not use (74 atoms): 34 s on 4 vCPUs (Intel Xeon).", "r²SCAN+rVV10 single point, 2 runs (74 atoms, 16 k-points, spin-polarised): 15 to 42 s each on 16 vCPUs.", "r²SCAN+rVV10 relaxation, 4 runs (74 atoms): from 17 s (12 k-points, 7 steps) to 43 s (16 k-points, 15 steps) on 16 vCPUs (AMD EPYC), summing to 1.8 min.", "r²SCAN+rVV10 single point with band energies, 2 runs (74 atoms, 16 k-points): 17 s (bands at 52 k-points) and 41 s (bands at 76 k-points) on 16 vCPUs.", "Together these used 62 vCPU-minutes."]}}